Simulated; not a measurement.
{"formula": "BaPd2Ga5", "space_group": "Immm", "property": "orbital make-up of the electronic states", "method": {"name": "r²SCAN, with Löwdin's projections of the states", "program": "our DFT code", "known_error": "In our tests on 61 crystals, our DFT code and VASP agreed within 0.05 eV on a centre and 1 point on a share nine times in ten, but another choice of orbitals often changes a share by 10 to 60% of itself, and typically moves a centre by 0.1 eV, or by 0.3 for an early metal's d and 0.7 for a metal's p."}, "notes": ["Our DFT code projects the states on free atoms' orbitals, made orthogonal by Löwdin's method, and our own script averages over energy, so counts and shares are approximate.", "A shell's centre is the mean energy of the middle 80% of its filled states, over all its element's atoms, and its marks are the means around their 10% and 90% points. Its count includes its share of the bonds, so a formally empty shell has one too.", "Energies are from the Fermi level, and states are counted down to −12 eV, or −17 for Ba 5p, Ga 4s and Ga 4p. A shell may have gaps between its marks, so its centre is a mean and needn't be a level. Weight in a distant band can pull a mark far out, and the centre too.", "Densities of states are of both spins, and are converged to about 5%, except beside narrow peaks and in dips. Those at the Fermi level are averaged over about 0.1 eV, so beside a steep edge they take in its tail.", "The rest of the states lies in shells that aren't named, such as most elements' outer s, or in no orbital, as between the atoms. Most metals' empty p shells aren't projected on, so their neighbours' counts and shares take in part of that weight.", "The empty d shell of Ba is projected on for the shares, and not for the counts.", "The d shell of Ba is wide enough to take in part of the neighbours' states, so its weight at the Fermi level can be too high.", "These states are calculated without spin–orbit coupling, which would split Ba 5p."], "values": {"filled_shells": {"Ba 5p": {"electrons_per_atom": 5.9, "centre_eV": -13.42, "lower_mark_eV": -13.6, "upper_mark_eV": -12.1}, "Pd 4d": {"electrons_per_atom": 9.2, "centre_eV": -3.81, "lower_mark_eV": -5.4, "upper_mark_eV": -2.2}, "Ga 4s": {"electrons_per_atom": 1.2, "centre_eV": -6.18, "lower_mark_eV": -9.3, "upper_mark_eV": -1.7}, "Ga 4p": {"electrons_per_atom": 2.1, "centre_eV": -3.28, "lower_mark_eV": -8.3, "upper_mark_eV": -0.6}}, "states_at_the_fermi_level_per_eV_per_atom": 0.29, "mean_states_per_eV_per_atom_in_ranges_from_the_fermi_level": {"−1.5 to 0 eV": 0.44, "−0.3 to 0 eV": 0.33, "0 to 0.3 eV": 0.27, "0 to 1.5 eV": 0.32}, "shares_at_the_fermi_level_percent": {"Ga 4p": 57, "Pd 4d": 14, "Ba 5d": 12, "Ga 4s": 11, "the rest": 6}, "states_at_the_fermi_level_per_eV_per_atom_of_its_element": {"Ba 5d": 0.27, "Pd 4d": 0.17, "Ga 4s": 0.05, "Ga 4p": 0.27}}, "structure": {"cell": {"a": 4.248, "b": 7.213, "c": 10.318}, "sites": [["Ba", "2a", 0, 0, 0], ["Pd", "4j", 0.5, 0, 0.2681], ["Ga", "2d", 0.5, 0, 0.5], ["Ga", "8l", 0, 0.1891, 0.3472]], "relaxed_in": "r²SCAN", "starting_structure": "a calculated one from the Alexandria database"}, "ground_state": {"method": "r²SCAN", "program": "our DFT code", "energy_above_hull_meV_per_atom": 36, "magnetic_order": "none"}, "notes_on_the_results": {"notes": ["Within 1.5 eV of the Fermi level the density of states, per eV and atom and averaged over about 0.1 eV, is highest (0.53) at −0.95 eV. Within 1.5 eV of the Fermi level it is lowest (0.26) at +0.15 eV."]}, "run_times": {"this_property": ["Our DFT code, r²SCAN single point with density of states, 2 runs (8 atoms, 10×10×10 k-mesh, 18×18×18 k-mesh for the density of states): 43 to 49 s each on 16 vCPUs (AMD EPYC).", "Of these, the runs added for the analysis of the shells (methods run: r²SCAN) used 11 vCPU-minutes.", "Of these, the runs added for the analysis of the Fermi level (methods run: r²SCAN) used 13 vCPU-minutes.", "A calculation may also rest on runs that weren't added for it."]}}